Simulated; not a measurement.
{"formula": "Sr3GeN3", "space_group": "R-3", "property": "Seebeck coefficient against doping and temperature", "of": {"carriers": "holes"}, "method": {"name": "Boltzmann equation at a constant relaxation time, on HSE06's bands with spin–orbit coupling, as our own script fitted them to its levels and r²SCAN's", "program": "The DFT code and BoltzTraP2 26.3.1", "known_error": "In our tests on 16 doped crystals with gaps under 1 eV in r²SCAN, it missed 66 measured coefficients by 20 μV/K in the median, and nine in ten by under 70."}, "notes": ["BoltzTraP2 interpolated the bands from 224 k-points that symmetry leaves distinct, and misses further points near the edges by about 1 meV.", "Each mass is that of one parabolic band with as many holes and the same conductivity or Seebeck coefficient. Those are of the holes alone, and count the undoped crystal's own among them.", "The values without an axis are for grains of all orientations side by side.", "While one sign of carrier conducts, the coefficient depends on how the relaxation time changes with energy, and not on its length. The second set of values has scattering in proportion to the density of states, which in doped crystals missed measurements by more, nearly always falling short, and sometimes had the wrong sign.", "The highest power factor is sought among the dopings of 10¹⁷ to 10²¹ per cm³ that give the coefficient the carriers' own sign, and leave the Fermi level within 0.5 eV of the gap.", "Doping only moves the Fermi level in the static crystal's bands, which is crude at 10²¹ per cm³. Phonon drag and polarons are left out, and whether the crystal can be so doped or so heated isn't calculated."], "caution": "Some of these results are doubtful; see the notes after them.", "structure": {"cell": {"a": 9.677, "c": 9.803}, "sites": [["Sr", "18f", 0.0504, 0.2801, 0.1723], ["Ge", "6c", 0, 0, 0.3698], ["N", "18f", 0.0408, 0.2051, 0.6927]], "relaxed_in": "r²SCAN", "starting_structure": "a calculated one from the Open Quantum Materials Database"}, "values": {"net_doping_per_cm3": [1e+18, 1e+19, 1e+20, 1e+21], "seebeck_coefficient_microvolt_per_K": {"300 K": [582, 385, 197, 60], "600 K": [665, 475, 280, 103], "900 K": [100, 478, 319, 129]}, "seebeck_coefficient_with_scattering_by_density_of_states_microvolt_per_K": {"300 K": [522, 326, 142, 31], "600 K": [587, 416, 224, 66], "900 K": [-276, 345, 274, 101]}, "seebeck_coefficient_by_axis_microvolt_per_K": {"a": {"300 K": [588, 390, 203, 67], "600 K": [664, 484, 290, 116], "900 K": [-147, 448, 333, 144]}, "c": {"300 K": [580, 383, 195, 57], "600 K": [665, 470, 275, 97], "900 K": [368, 495, 312, 120]}}, "conductivity_over_relaxation_time_1e18_per_ohm_m_s": {"300 K": [0.028, 0.28, 2.7, 21], "600 K": [0.023, 0.23, 2.3, 18], "900 K": [0.069, 0.2, 1.9, 16]}, "conductivity_over_relaxation_time_by_axis_1e18_per_ohm_m_s": {"a": {"300 K": [0.012, 0.12, 1.2, 10], "600 K": [0.011, 0.11, 1.1, 9.4], "900 K": [0.054, 0.11, 0.96, 8.6]}, "c": {"300 K": [0.059, 0.59, 5.6, 42], "600 K": [0.048, 0.47, 4.6, 36], "900 K": [0.099, 0.4, 3.8, 31]}}, "undoped_seebeck_coefficient_microvolt_per_K": {"600 K": -83, "900 K": -88}, "undoped_seebeck_coefficient_with_scattering_by_density_of_states_microvolt_per_K": {"600 K": -508, "900 K": -371}, "undoped_seebeck_coefficient_by_axis_microvolt_per_K": {"a": {"600 K": -413, "900 K": -297}, "c": {"600 K": 384, "900 K": 218}}, "undoped_conductivity_over_relaxation_time_1e18_per_ohm_m_s": {"600 K": 0.0031, "900 K": 0.07}, "undoped_conductivity_over_relaxation_time_by_axis_1e18_per_ohm_m_s": {"a": {"600 K": 0.0027, "900 K": 0.062}, "c": {"600 K": 0.0039, "900 K": 0.085}}, "undoped_carriers_of_each_sign_per_cm3": {"600 K": 5.7e+16, "900 K": 1.4e+18}, "fermi_level_below_the_valence_band_top_eV": {"300 K": [-0.11, -0.05, 0.02, 0.15], "600 K": [-0.28, -0.16, -0.04, 0.13], "900 K": [-0.42, -0.3, -0.12, 0.1]}, "conductivity_mass_in_electron_masses": {"300 K": [1.0, 1.0, 1.0, 1.4], "600 K": [1.2, 1.2, 1.2, 1.5], "900 K": [1.5, 1.5, 1.5, 1.8]}, "seebeck_mass_in_electron_masses": {"300 K": [2.0, 2.0, 2.0, 2.1], "600 K": [2.0, 2.0, 2.0, 1.9], "900 K": [1.9, 1.9, 1.8, 1.6]}, "highest_power_factor_over_relaxation_time_1e10_W_per_m_K2_s": {"300 K": 11, "600 K": 24, "900 K": 30}, "doping_at_that_power_factor_per_cm3": {"300 K": 2e+20, "600 K": 4e+20, "900 K": 5e+20}, "seebeck_coefficient_at_that_power_factor_microvolt_per_K": {"300 K": 138, "600 K": 167, "900 K": 182}, "gap_of_these_bands_eV": 0.79}, "ground_state": {"method": "r²SCAN", "program": "dft", "energy_above_hull_meV_per_atom": 0, "magnetic_order": "none"}, "notes_on_the_results": {"notes": ["The bands are r²SCAN's, corrected by a fit to HSE06's own levels at 36 k-points. Near the edges the fit misses a point that is left out of it by about 1 meV, on average.", "The bands have a gap of 0.79 eV, against a gap of 0.43 eV in r²SCAN with spin–orbit coupling.", "Within 0.3 eV of their top, the valence bands have maxima at a point near k = (0.02, 0, 0.62) (2 valleys). Here k is in the reciprocal axes of the conventional cell. Valleys with a barrier of under 15 meV between them count as one.", "The undoped crystal's own electrons and holes change the coefficient by 10 μV/K or more up to 10¹⁹ per cm³ at 900 K, and the second set's often at heavier doping and lower temperature too. Those values hang on the gap, and on giving electrons and holes the same relaxation time.", "The undoped values hang on the gap, and the coefficient above all on the assumption that electrons and holes have the same relaxation time. At 600 K they hold only for a perfect crystal, since a real one's defects can outnumber so few carriers. At 300 K the gap is too wide for the sums to give them.", "The remaining notes are on the crystal's structure and ground state.", "In r²SCAN, a gap as narrow as this crystal's is often half the real one, or less."]}, "run_times": {"this_property": ["r²SCAN+SOC single point with band energies, 6 runs (14 atoms, 81 k-points): from 8 s (bands at 6 k-points) to 30 s (bands at 73 k-points) on 16 vCPUs (AMD EPYC), summing to 1.9 min.", "Gaussian-process model of a hybrid's correction to the bands, 3 runs: 1 s each on 4 vCPUs (AMD EPYC), summing to 3 s.", "HSE06+SOC single point with band energies, 3 runs (14 atoms, 3×3×3 k-mesh, light settings): from 2.0 min (bands at 9 k-points) to 3.2 min (bands at 12 k-points) on 16 vCPUs (AMD EPYC), summing to 7.3 min.", "BoltzTraP2, band interpolation and Boltzmann transport (14 atoms, 3 bands, 224 irreducible k-points): 3 s on 4 vCPUs (AMD EPYC).", "BoltzTraP2, band interpolation and search for valleys (14 atoms, 3 bands, 224 irreducible k-points): 2 s on 4 vCPUs (AMD EPYC).", "Together these used 2.5 vCPU-hours."]}}